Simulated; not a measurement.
{"formula": "K2InPuCl8", "space_group": "P2/m", "property": "magnetic ground state among collinear orders", "method": {"name": "r²SCAN+rVV10", "program": "dft", "known_error": "On compounds of Ce, Yb and the actinides in our tests, it told rightly whether a magnet has a net moment or is an antiferromagnet in 29 of 41, and gave moments to 30 of 43 that have no magnetic order."}, "notes": ["The moments are spins alone, and a site's is that within a sphere whose radius is about 0.4 of its atom's shortest bond.", "The values with spin–orbit coupling rest on a further run, with no atom moved and the spins started along c. All the others leave it out. A small change in an actinide's spin doesn't show that the coupling matters little.", "A partly filled 5f shell has several states in r²SCAN, and a calculation can end in one that is up to 0.1 eV per atom above the lowest, with another gap and another ranking of the magnetic orders.", "The moments on plutonium are the spins alone, without the orbital moment, which opposes the spin and is usually as large or larger. The real moments on plutonium, and their order, may be quite different, or they may vanish. With five 5f electrons plutonium's real moment is about 1 μB at most, and with six it is zero, so a larger spin here doesn't mean a larger real moment.", "r²SCAN puts the filled 5f levels of plutonium too high and the empty ones too low, so the real gap may be much wider than r²SCAN's, as it was by 1.5 to 2 eV in our tests of three dioxides.", "With spin–orbit coupling a gap in r²SCAN+rVV10 is usually too narrow, so it needn't be nearer the real one than the gap without."], "caution": "Some of these results are doubtful; see the notes after them.", "values": {"magnetic_order": "ferromagnetic", "kind_of_order_is_decided_in_this_method": false, "net_moment_μB_per_formula_unit": 5.0, "magnetisation_T": 0.16, "site_moments_μB": {"Pu": 4.68}, "with_spin_orbit": {"sizes_of_spin_moments_μB": {"Pu": 4.52}, "net_spin_moment_μB_per_formula_unit": 4.85}, "without_it_on_the_same_k_points": {"sizes_of_spin_moments_μB": {"Pu": 4.68}, "net_spin_moment_μB_per_formula_unit": 5.0}}, "structure": {"cell": {"a": 6.663, "b": 8.253, "c": 6.63, "beta": 92.87}, "sites": [["K", "2i", 0, 0.2395, 0], ["In", "1g", 0.5, 0, 0.5], ["Pu", "1h", 0.5, 0.5, 0.5], ["Cl", "2m", 0.3062, 0, 0.1809], ["Cl", "2n", 0.2776, 0.5, 0.1575], ["Cl", "4o", 0.2762, 0.2351, 0.6268]], "relaxed_in": "r²SCAN+rVV10", "starting_structure": "a calculated one from the Alexandria database"}, "ground_state": {"method": "r²SCAN+rVV10", "program": "dft", "energy_above_hull_meV_per_atom": 83}, "notes_on_the_results": {"notes": ["The lowest orders that were compared lie within 1 meV per magnetic atom of each other, so in this method the crystal would order only below about 10 K, if at all, unless other pairs of spins couple more strongly.", "The magnetic order is undecided, since the lowest states are too close to rank with confidence. One of them has opposed spins and no net moment, and the values are for another.", "This is the lowest state found from eight collinear starts. With the full k-points, and relaxed only where that promised a gain, the best other state, in which the share of Pu–Pu pairs that are opposed is none at 6.63 Å, none at 6.66 Å and all at 8.25 Å, lies within 0.1 meV per Pu of it."]}}